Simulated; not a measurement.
{"formula": "Sn2Nb2O7", "space_group": "Fd-3m", "property": "spin–orbit splittings at the band edges", "method": {"name": "r²SCAN with spin–orbit coupling", "program": "dft", "known_error": "In our tests on 11 semiconductors with no atom heavier than tellurium, r²SCAN's split-off energies were typically 5% under the measured ones (in Carrier and Wei, arXiv:cond-mat/0403409), while its gaps are usually too narrow, and its spin splittings have had only one test against measurement (Sakano et al., arXiv:1205.3005)."}, "notes": ["The bands, and so the gap, were made self-consistent with spin–orbit coupling, with no atom moved.", "The crystal has an inversion, which with time reversal keeps every level twofold, so no band's spins are split."], "structure": {"origin_choice": 2, "cell": {"a": 10.618}, "sites": [["Sn", "16c", 0, 0, 0], ["Nb", "16d", 0.5, 0.5, 0.5], ["O", "8a", 0.125, 0.125, 0.125], ["O", "48f", 0.4363, 0.125, 0.125]], "relaxed_in": "r²SCAN", "starting_structure": "a calculated one from the Materials Project"}, "values": {"r²SCAN_gap_without_the_coupling_eV": 1.03, "r²SCAN_gap_with_the_coupling_eV": 1.02, "valence_top_at": "L", "conduction_bottom_at": "Γ", "valence_spin_splitting_meV": 0, "valence_spin_splitting_coefficient_α_eV_Å": 0, "conduction_spin_splitting_meV": 0, "conduction_spin_splitting_coefficient_α_eV_Å": 0}, "measured": ["Measured: band gap 2.4 eV (pyrochlore).", "Measured: band gap 2.3 eV (powder, diffuse reflectance absorption edge)."], "ground_state": {"method": "r²SCAN", "program": "dft", "energy_above_hull_meV_per_atom": 144, "magnetic_order": "none"}, "notes_on_the_results": {"notes": ["Without the coupling, neither edge is a threefold level that lies clear of the other bands, so no split-off energy is given.", "The remaining notes are on the crystal's structure and ground state.", "At its size, the gap in r²SCAN is typically 20 to 40% too narrow, by our tests, and can be under half the real one."]}, "run_times": {"this_property": ["r²SCAN+SOC single point with band energies (22 atoms, 3×3×3 k-mesh, with a search for the band edges over many further k-points): 10 s on 16 vCPUs (AMD EPYC)."]}}